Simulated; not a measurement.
{"formula": "SrPt6Al12", "space_group": "R-3m", "property": "Bader charges", "method": {"name": "r²SCAN, with Bader's analysis of the density", "program": "our DFT code", "known_error": "In our tests on over 100 crystals, our DFT code's and VASP's mean charges of an element differed by 0.01 e in the median, and by about 0.3 e at most, in perchlorates, where our DFT code's match a calculation with all the electrons."}, "notes": ["Sites are numbered by element in the order of the structure's list, and are given only where an element's atoms differ by 0.05 e or more.", "A Bader charge is not an oxidation state: in a salt it's usually smaller, and in an alloy it also counts how the atoms share the space.", "Our own script averages the atoms' charges, and gives any maximum of the density on a bond between two like atoms of a non-metal or metalloid to those atoms.", "Electrons between the atoms, as in an electride, count as an atom's unless the density has a maximum there.", "The values leave out spin–orbit coupling."], "structure": {"cell": {"a": 11.453, "c": 8.621}, "sites": [["Sr", "3a", 0, 0, 0], ["Pt", "18h", 0.1417, 0.8583, 0.5849], ["Al", "18g", 0.3825, 0, 0.5], ["Al", "18h", 0.0871, 0.9129, 0.3205]], "relaxed_in": "r²SCAN", "starting_structure": "a calculated one from the Alexandria database"}, "values": {"mean_charges_e": {"Sr": 1.33, "Pt": -3.65, "Al": 1.71}, "charges_of_unlike_sites_e": {"Al1": 1.99, "Al2": 1.43}, "mean_basin_volumes_Å3": {"Sr": 20.1, "Pt": 34.3, "Al": 8.4}}, "ground_state": {"method": "r²SCAN", "program": "our DFT code", "energy_above_hull_meV_per_atom": 79, "magnetic_order": "none"}, "run_times": {"this_property": ["Our DFT code, r²SCAN single point with Bader charges (19 atoms, 7×7×7 k-mesh): 25 s on 16 vCPUs (AMD EPYC)."]}}